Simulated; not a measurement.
{"formula": "AlBS3", "space_group": "Cmc2_1", "property": "effective masses", "method": {"name": "r²SCAN+rVV10 without spin–orbit coupling or phonons, as the bare bands' conductivity masses, averaged over each edge's carriers at 300 K", "program": "The DFT code and BoltzTraP2 26.3.1", "known_error": "In our tests against HSE06 with spin–orbit coupling, r²SCAN's mean masses were 8% off for the electrons of 12 semiconductors and 13% off for the holes of nine, which were mostly too light."}, "notes": ["The layers lie in the ac plane.", "A carrier's mass is the harmonic mean over directions.", "The distance to the next band is the least at one k-point, among the states within 0.1 eV of the edge.", "The remaining notes are on the crystal's structure and ground state.", "The gap in r²SCAN+rVV10 is typically 20 to 30% too narrow, by our tests."], "values": {"electron_mass_mₑ": 0.48, "electron_masses_by_direction_mₑ": {"along a": 0.18, "along b": 2.5, "along c": 2.6}, "electron_mass_within_layers_mₑ": 0.34, "electron_density_of_states_mass_mₑ": 0.97, "effective_density_of_conduction_states_at_300_K_per_cm3": 2.4e+19, "conduction_bottom_at": "Γ", "distance_to_the_next_conduction_band_eV": 0.25, "hole_mass_mₑ": 1.1, "hole_masses_by_direction_mₑ": {"along a": 0.42, "along c": 5.0, "along b": 32}, "hole_mass_within_layers_mₑ": 0.77, "hole_density_of_states_mass_mₑ": 3.5, "effective_density_of_valence_states_at_300_K_per_cm3": 1.6e+20, "valence_top_at": "Γ", "distance_to_the_next_valence_band_eV": 0.15}, "structure": {"cell": {"a": 3.3, "b": 18.433, "c": 5.489}, "sites": [["Al", "4a", 0, 0.1697, 0], ["B", "4a", 0, 0.3781, 0.0597], ["S", "4a", 0, 0.0739, 0.6961], ["S", "4a", 0, 0.2833, 0.2223], ["S", "4a", 0, 0.388, 0.7194]], "relaxed_in": "r²SCAN+rVV10", "starting_structure": "a calculated one from the Alexandria database"}, "ground_state": {"method": "r²SCAN+rVV10", "program": "dft", "energy_above_hull_meV_per_atom": 38, "magnetic_order": "none"}, "run_times": {"this_property": ["r²SCAN+rVV10 single point with band energies, 2 runs (10 atoms, 60 k-points): 7 s (bands at 1 k-point) and 12 s (bands at 80 k-points) on 4 vCPUs (AMD EPYC).", "r²SCAN+rVV10 single point with band energies, 5 runs (10 atoms, 60 k-points): from 9 s (bands at 224 k-points) to 13 s (bands at 187 k-points) on 16 vCPUs (AMD EPYC), summing to 52 s.", "BoltzTraP2, band interpolation and Boltzmann transport (10 atoms, 5 bands, 725 irreducible k-points): 40 s on 4 vCPUs (AMD EPYC).", "Together these used 18 vCPU-minutes."]}}